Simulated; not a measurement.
{"formula": "Sn4SbAsSe2", "space_group": "P2/m", "property": "Mössbauer parameters", "of": {"nucleus": "119Sn"}, "method": {"name": "r²SCAN+rVV10", "program": "dft", "known_error": "In our tests its isomer shifts missed 27 measured ones by 0.12 mm/s on average, and its splittings were typically a quarter off, and too large for tin(II)."}, "notes": ["The parameters are for atoms at rest. Velocities are for the γ ray of 23.87 keV. The splitting has the sign of eQVzz, for the excited level's tabulated quadrupole moment Q of −132 mb (Stone, IAEA, INDC(NDS)-0833, 2021). A site's number counts its element's sites in the structure's order.", "The isomer shift is against CaSnO₃ or SnO₂, from the density at the nucleus by a straight line that is fitted to the measured shifts of 27 sites. How well it ranks similar crystals hasn't been tested.", "Spin–orbit coupling is left out, which can move the gradients at and beside Sn and Sb. In our tests it moved some heavy elements' by next to nothing, and Bi's in Bi₂Se₃ by over half."], "values": {"sites": {"Sn1": {"isomer_shift_mm_per_s": 3.02, "quadrupole_splitting_mm_per_s": 0.31, "Vzz_1e21_V_per_m2": -3.59, "asymmetry": 0.46, "Vzz_axis": "along its bonds to Sb and Se"}, "Sn2": {"isomer_shift_mm_per_s": 2.96, "quadrupole_splitting_mm_per_s": -0.34, "Vzz_1e21_V_per_m2": 3.99, "asymmetry": 0.32, "Vzz_axis": "at 12° to its shortest bond (to As)"}}, "mean_isomer_shift_mm_per_s": 2.99}, "structure": {"cell": {"a": 7.315, "b": 4.155, "c": 7.28, "beta": 109.04}, "sites": [["Sn", "2m", 0.2412, 0, 0.7385], ["Sn", "2n", 0.2455, 0.5, 0.2576], ["Sb", "1a", 0, 0, 0], ["As", "1f", 0, 0.5, 0.5], ["Se", "1e", 0.5, 0.5, 0], ["Se", "1g", 0.5, 0, 0.5]], "relaxed_in": "r²SCAN+rVV10", "starting_structure": "a calculated one from the Alexandria database"}, "ground_state": {"method": "r²SCAN+rVV10", "program": "dft", "energy_above_hull_meV_per_atom": 83, "magnetic_order": "none"}, "notes_on_the_results": {"notes": ["At Sn1, a coarser mesh of k-points changes the quadrupole splitting by 0.02 mm/s.", "By Löwdin's projections, Sn1's valence shell holds 1.72 s and 1.98 p electrons, of which the p orbital along the axis of Vzz holds 0.69 electrons, and the two across it 0.65 each on average; Sn2's valence shell holds 1.70 s and 2.04 p electrons, of which the p orbital along the axis of Vzz holds 0.66 electrons, and the two across it 0.69 each on average. These counts move charge from anions to cations, so they compare only between sites with like neighbours, and to about 0.03 electron. In our tests an imbalance of under 0.2 electron followed the gradient poorly. In a few test crystals an s electron was worth about +3.6 mm/s of shift, and a p electron −0.4."]}, "run_times": {"this_property": ["r²SCAN+rVV10 single point with electric field gradients, 2 runs (8 atoms): 26 s (972 k-points) and 34 s (1,936 k-points) on 16 vCPUs (AMD EPYC).", "r²SCAN+rVV10 single point (8 atoms, 420 k-points): 19 s on 16 vCPUs (AMD EPYC).", "Together these used 21 vCPU-minutes."]}}